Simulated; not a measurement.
{"formula": "SrRhIrGa2", "space_group": "I-4m2", "property": "relaxed structure and formation energy", "method": {"name": "r²SCAN", "program": "our DFT code", "known_error": "On alloys and other crystals with few anions or none in our tests, it missed measured formation enthalpies by 0.05 eV per atom and volumes by 1.5% on average. Its competing phases and elements may have used one too. Put on one zero, their energies agreed within 0.13 meV per atom in nine of ten, but about one magnetic run in fifty ended in another state."}, "notes": ["A learned potential took the relaxation's first steps, and DFT finished it. No distortion of lower symmetry was looked for, except any that an order of spins or orbitals brings, so the crystal may be unstable against one.", "The values with spin–orbit coupling rest on a further run, with no atom moved. All the others leave it out. In our tests on six compounds, our DFT code and VASP differed by 0.01 eV per atom on average in the coupling's effect on the formation energy.", "The hull is built from a list of measured and predicted phases of these elements, in the same method. Most of those were relaxed by a learned potential and then loosely by DFT, which in a few left the potential's cell as it was.", "In our tests the cohesive energies of 22 transition metals missed by 0.4 eV per atom on average, and a compound carries its elements' errors in proportion.", "The states at the Fermi level are averaged over about 0.1 eV.", "The formation energy is relative to fcc Sr (ferromagnetic in r²SCAN, unlike the real metal; the moments lower that metal by about 8 meV per Sr atom), fcc Rh, fcc Ir and α-Ga.", "Our list of phases has no other structure of this formula, so none was compared."], "structure": {"cell": {"a": 4.354, "c": 10.125}, "sites": [["Sr", "2a", 0, 0, 0], ["Rh", "2c", 0, 0.5, 0.25], ["Ir", "2d", 0, 0.5, 0.75], ["Ga", "4e", 0, 0, 0.3636]], "relaxed_in": "r²SCAN", "before_relaxation": {"source": "a calculated one from the Alexandria database", "space_group": "I-4m2", "cell": {"a": 4.375, "c": 10.255}, "sites": [["Sr", "2a", 0, 0, 0], ["Rh", "2c", 0, 0.5, 0.25], ["Ir", "2d", 0, 0.5, 0.75], ["Ga", "4e", 0, 0, 0.3661]]}}, "values": {"formation_energy_eV_per_atom": -0.708, "energy_above_hull_meV_per_atom": 13, "cohesive_energy_eV_per_atom": 4.72, "band_gap_eV": 0.0, "states_at_fermi_level_per_eV_per_atom": 0.2, "unenhanced_sommerfeld_coefficient_mJ_per_K2_per_mol_of_atoms": 0.47, "density_g_per_cm3": 9.03, "volume_Å3_per_atom": 19.2, "magnetic_order": "none", "formation_energy_with_spin_orbit_eV_per_atom": -0.696, "band_gap_with_spin_orbit_eV": 0.0, "states_at_fermi_level_with_spin_orbit_per_eV_per_atom": 0.22, "dimensions_of_bonding": 3, "is_polar": false, "nearest_neighbours_Å": {"Ir–Ga": 2.46, "Rh–Ga": 2.46, "Sr–Rh": 3.34}, "neighbours": {"Sr": "4 Rh at 3.34 Å, 4 Ir at 3.34 Å and 8 Ga at 3.37 Å", "Rh": "4 Ga at 2.46 Å, 4 Ir at 3.08 Å and 4 Sr at 3.34 Å", "Ir": "4 Ga at 2.46 Å, 4 Rh at 3.08 Å and 4 Sr at 3.34 Å", "Ga": "2 Rh at 2.46 Å, 2 Ir at 2.46 Å, 1 Ga at 2.76 Å and 4 Sr at 3.37 Å"}, "lowest_mixture_of_other_formulas": [{"formula": "SrIr2Ga2", "space_group": "Fddd", "share_of_atoms": 0.5, "formation_energy_eV_per_atom": -0.674, "structure_is_by_analogy": true}, {"formula": "SrRh2Ga2", "space_group": "Fddd", "share_of_atoms": 0.5, "formation_energy_eV_per_atom": -0.768, "structure_is_from": "the Materials Project"}], "energy_above_that_mixture_meV_per_atom": 13}, "notes_on_the_results": {"notes": ["No lower state came from starting with parallel spins.", "It has no gap, as the valence and conduction bands overlap, by at least 0.60 eV.", "With spin–orbit coupling it has no gap, as the valence and conduction bands overlap by at least 0.63 eV. Without it there is none, as they overlap by at least 0.60 eV. The two overlaps come from different k-points, so a change in them needn't all be the coupling's."]}, "run_times": {"relaxation_and_ground_state": ["The learned potential PET-MAD, first guess at the structure, which DFT may not use (5 atoms): 12 s on 4 vCPUs (AMD EPYC).", "Our DFT code, r²SCAN single point, 5 runs (5 atoms): from 9 s (400 k-points, light settings) to 16 s (400 k-points, spin-polarised, light settings) on 4 vCPUs (AMD EPYC), summing to 64 s.", "Our DFT code, r²SCAN relaxation, 2 runs (5 atoms): 20 s (400 k-points, 6 steps) and 29 s (972 k-points, 5 steps) on 4 vCPUs (AMD EPYC).", "Our DFT code, r²SCAN single point with band energies, 3 runs (5 atoms, 512 k-points): from 13 s (bands at 16 k-points) to 24 s (bands at 199 k-points) on 4 vCPUs (AMD EPYC), summing to 50 s.", "Our DFT code, r²SCAN single point with band energies (5 atoms, 512 k-points, bands at 650 k-points): 15 s on 16 vCPUs (AMD EPYC).", "Our DFT code, r²SCAN single point with density of states (5 atoms, 243 k-points, 1,944-point k-mesh for the density of states): 13 s on 4 vCPUs (AMD EPYC).", "Our DFT code, r²SCAN+SOC single point with density of states (5 atoms, 243 k-points, 1,944-point k-mesh for the density of states): 18 s on 16 vCPUs (AMD EPYC).", "Our DFT code, r²SCAN+SOC single point with band energies (5 atoms, 243 k-points, bands at 10 k-points): 20 s on 4 vCPUs (AMD EPYC).", "Together these used 23 vCPU-minutes."]}}